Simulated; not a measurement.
{"formula": "Rb2PdBr3F", "space_group": "Amm2", "property": "refractive index and optical absorption", "method": {"name": "r²SCAN+rVV10 by independent particles, moved to HSE06's gap, without excitons, local fields, phonons or spin–orbit coupling", "program": "dft", "known_error": "In our tests on 54 crystals with direct gaps over 1.2 eV, it missed the refractive index measured below the gap by 3% on average, while Abbe numbers were about a quarter too high, and absorption near the edge was often only half the measured."}, "notes": ["If this gap lies between the filled and the empty d levels of Pd, excitations within that shell can absorb light far below it.", "The onsets share the error of HSE06's gap. We have no test on such crystals, and in our tests on nine compounds of Pd, Pt or Ir without moments, none an oxide, fluoride or chloride, HSE06 missed the measured gap by 0.3 eV on average, either way.", "Coordinates of k are in the reciprocal axes of the conventional cell.", "The remaining notes are on the crystal's structure and ground state.", "In our tests on compounds of Rh, Ir, Pd, Pt or Au with oxygen or a halogen, the gap in r²SCAN+rVV10 was typically 30 to 50% narrower than HSE06's, which may itself be too wide."], "caution": "Some of these results are doubtful; see the notes after them.", "values": {"refractive_index_at_long_wavelengths": 1.81, "electronic_permittivity": 3.27, "refractive_index_at_589_nm": 1.87, "refractive_index_at_589_nm_by_polarisation": {"along a": 1.67, "along b": 2.03, "along c": 1.89}, "birefringence_at_long_wavelengths": 0.291, "birefringence_at_589_nm": 0.362, "abbe_number": null, "onset_of_direct_absorption_at_1_per_μm_eV": 3.24, "onset_above_band_gap_eV": 0.7, "onset_of_direct_absorption_at_10_per_μm_eV": 3.96, "direct_absorption_at_589_nm_per_μm": 0, "efficiency_of_an_ideal_solar_cell_0.5_μm_thick_by_direct_absorption_percent": 2.7}, "structure": {"cell": {"a": 4.163, "b": 9.128, "c": 11.007}, "sites": [["Rb", "4d", 0, 0.2057, 0], ["Pd", "2b", 0.5, 0, 0.2457], ["Br", "2b", 0.5, 0, 0.4632], ["Br", "4e", 0.5, 0.2309, 0.7448], ["F", "2b", 0.5, 0, 0.0594]], "relaxed_in": "r²SCAN+rVV10", "starting_structure": "a calculated one, made by putting other elements into a structure from the Materials Project or the Crystallography Open Database and relaxing it with the learned potential PET-OMat"}, "ground_state": {"method": "r²SCAN+rVV10", "program": "dft", "energy_above_hull_meV_per_atom": 11, "magnetic_order": "none"}, "notes_on_the_results": {"notes": ["Every transition is moved up by 1.17 eV, which makes the least direct gap 2.55 eV, as in HSE06. That is also its band gap.", "The transition across r²SCAN+rVV10's least direct gap, at the zone-boundary point k = (0, 0, 1), is forbidden or nearly so: its Kane energy 2|p|²/m is under 0.01 eV. The first transition at that point whose mean Kane energy is 1 eV or more lies 1.82 eV higher.", "Direct absorption that is under 1 per μm, but can still matter in a thick piece, begins at the least direct gap of 2.55 eV.", "Some polarisation reaches 1 per μm at 3.16 eV, and at 5.77 eV all of them do, a spread of 2.61 eV. By axis, it is first reached at 5.77 eV along a, 3.16 eV along b and 3.16 eV along c. In between, the strongest absorption falls back to 0.41 per μm, at 4.24 eV.", "Up to 10 eV, the mean ε₂, smoothed by 0.1 eV, has peaks of 2.4 at 4.1 eV, 2.8 at 4.7 eV and 2.9 at 6.4 eV.", "The mean index rises by 0.0543 from 656 to 486 nm, for an Abbe number of 16.1, which doesn't count, since the crystal absorbs at or near those wavelengths.", "Sunlight (AM1.5G) offers 5.6 mA/cm² above the band gap of 2.55 eV, of which a film 500 nm thick on a mirror, with no reflection at its front, absorbs 1.3. With only the radiative loss of a perfect absorber with that gap, a film's efficiency would be 2.7%.", "Spin–orbit coupling, which is left out, narrows the band gap by 0.06 eV, and may move the onsets by as much."]}, "run_times": {"this_property": ["HSE06 single point with band energies (7 atoms, 105 k-points, bands at 7 k-points): 17 s on 16 vCPUs (Intel Xeon).", "r²SCAN+rVV10 single point with independent-particle optics (7 atoms, 72 k-points, 36-point k-mesh for the optics, 75 bands, k·p interpolation between the k-points): 51 s on 4 vCPUs (Intel Xeon).", "r²SCAN+rVV10 single point with independent-particle optics (7 atoms, 72 k-points, 1 k-point for the optics, 17 empty bands): 26 s on 4 vCPUs (Intel Xeon).", "Together these used 9.7 vCPU-minutes."]}}